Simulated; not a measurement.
{"formula": "RbKPdSe2", "space_group": "Imm2", "property": "Bader charges", "method": {"name": "r²SCAN+rVV10, with Bader's analysis of the density", "program": "our DFT code", "known_error": "In our tests on over 100 crystals, our DFT code's and VASP's mean charges of an element differed by 0.01 e in the median, and by about 0.3 e at most, in perchlorates, where our DFT code's match a calculation with all the electrons."}, "notes": ["A Bader charge is not an oxidation state: in a salt it's usually smaller, and in an alloy it also counts how the atoms share the space.", "Our own script averages the atoms' charges, and gives any maximum of the density on a bond between two like atoms of a non-metal or metalloid to those atoms."], "caution": "The crystal's structure or ground state is in some doubt; see the notes after the results.", "values": {"mean_charges_e": {"Rb": 0.77, "K": 0.8, "Pd": 0.05, "Se": -0.8}, "mean_basin_volumes_Å3": {"Rb": 26.6, "K": 22.0, "Pd": 22.9, "Se": 33.6}}, "structure": {"cell": {"a": 3.771, "b": 7.494, "c": 9.815}, "sites": [["Rb", "2a", 0, 0, 0], ["K", "2a", 0, 0, 0.3913], ["Pd", "2b", 0, 0.5, 0.1937], ["Se", "4d", 0, 0.2181, 0.6938]], "relaxed_in": "r²SCAN+rVV10", "starting_structure": "a calculated one from the Open Quantum Materials Database"}, "ground_state": {"method": "r²SCAN+rVV10", "program": "our DFT code", "energy_above_hull_meV_per_atom": 6, "magnetic_order": "none"}, "notes_on_the_results": {"notes": ["The remaining notes are on the crystal's structure and ground state.", "At its size, the gap in r²SCAN+rVV10 is typically 20 to 40% too narrow, by our tests, and can be under half the real one."]}, "run_times": {"this_property": ["Our DFT code, r²SCAN+rVV10 single point with Bader charges (5 atoms, 288 k-points): 16 s on 4 vCPUs (Intel Xeon)."]}}